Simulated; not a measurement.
{"formula": "Cu4CoBr6F", "space_group": "Cm", "property": "magnetic moments under pressure", "method": {"name": "r²SCAN+U (U = 2.3 eV on Co), from cells of slightly less and more volume with the shape and atoms relaxed, at 0 K", "program": "dft", "known_error": "In our tests of r²SCAN on three strongly magnetic metals, the net moment's fall with pressure was within 12% of the measured one in two of them, but three times too small in YFe₂, and in 29 crystals whose d ln m/d ln V was 1 or more, another meta-GGA found no magnetic order in half, and typically differed by a factor of two in the rest."}, "notes": ["The remaining notes are on the crystal's structure and ground state.", "r²SCAN binds monovalent Cu in halides too weakly against divalent Cu and the metal, by 0.3 to 0.5 eV for each Cu atom in our tests against measurement. So it makes the real CuCl, CuBr and CuI unstable, and halides with less Cu too stable.", "r²SCAN+U can choose the wrong magnetic order, or give one to a crystal that really has none.", "With a U, an order of the d orbitals can distort a crystal far more than it really does."], "caution": "Some of these results are doubtful; see the notes after them.", "structure": {"cell": {"a": 12.549, "b": 7.612, "c": 7.418, "beta": 125.16}, "sites": [["Cu", "2a", 0, 0, 0], ["Cu", "2a", 0.0461, 0, 0.5927], ["Cu", "4b", 0.2597, 0.2381, 0.0878], ["Co", "2a", 0.3968, 0, 0.7001], ["Br", "2a", 0.1475, 0, 0.398], ["Br", "2a", 0.6361, 0, 0.0381], ["Br", "4b", 0.3525, 0.2554, 0.8798], ["Br", "4b", 0.4303, 0.2276, 0.4786], ["F", "2a", 0.1464, 0, 0.9458]], "relaxed_in": "r²SCAN+U (U = 2.3 eV on Co)", "starting_structure": "a calculated one, made by putting other elements into a structure from the Materials Project or the Crystallography Open Database and relaxing it with the learned potential PET-OMat"}, "values": {"log_moment_slope_with_log_volume": -0.07, "hydrostatic_bulk_modulus_GPa": 19.5}, "ground_state": {"method": "r²SCAN+U", "program": "dft", "energy_above_hull_meV_per_atom": 148, "magnetic_order": "ferromagnetic"}, "notes_on_the_results": {"notes": ["With 2% less and more volume (steps of 0.02 in ln V), and the shape and atoms relaxed, in the same magnetic order, the pressure changes by +0.41 and −0.37 GPa, which is a bulk modulus of 19.5 GPa. Each 1% of volume changes a by 0.62%, b by 0.03% and c by 0.39%, and the angles too.", "The integral of the spin density's size, which is 0.30 μB per atom, changes by +0.13% when squeezed and by −0.17% when stretched, so d ln m/d ln V is −0.07. The net moment doesn't change.", "Its elastic constants didn't settle whether the structure is mechanically stable, and these results are for it with its symmetry kept.", "The remaining notes are on the crystal's structure and ground state.", "The crystal's relaxation moved far from the starting structure.", "The crystal's relaxation began in space group F-43m with 12 atoms in the primitive cell, and didn't keep that symmetry.", "The ground state's Fermi level lies about 0.1 eV below a gap of about 1.3 eV, with 1 hole between them for every 12 atoms.", "The crystal comes out as a metal with its U, which suits insulators: a U favours moments, and an order of charges or orbitals that would open a gap can be missed."]}, "run_times": {"this_property": ["r²SCAN+U relaxation in a fixed cell, 9 runs (12 atoms, 7×7×7 k-mesh, spin-polarised): from 2.4 min (3 steps) to 8.0 min (5 steps) on 16 vCPUs (Intel Xeon), summing to 41 min."]}}